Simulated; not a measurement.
{"formula": "Cr4Ga2CN", "space_group": "P-3m1", "property": "magnetic moments under pressure", "method": {"name": "r²SCAN, from cells of slightly less and more volume with the shape and atoms relaxed, at 0 K", "program": "dft", "known_error": "In our tests of r²SCAN on three strongly magnetic metals, the net moment's fall with pressure was within 12% of the measured one in two of them, but three times too small in YFe₂, and in 29 crystals whose d ln m/d ln V was 1 or more, another meta-GGA found no magnetic order in half, and typically differed by a factor of two in the rest."}, "notes": ["r²SCAN can give V, Cr or Mn moments that are too large, or that the real metal lacks, and may then make it far too soft. In one test, on ten metals in which a third or more of the atoms were of those elements and had at least 1 μB, three bulk moduli were 24 to 43% below the measured ones, and the rest within 18%.", "The remaining notes are on the crystal's structure and ground state.", "r²SCAN can give a metal moments that are too large, or that the real one lacks, and can choose the wrong order."], "caution": "The crystal's structure or ground state is in some doubt; see the notes after the results.", "structure": {"cell": {"a": 2.888, "c": 12.897}, "sites": [["Cr", "2d", "1/3", "2/3", 0.0879], ["Cr", "2d", "1/3", "2/3", 0.4101], ["Ga", "2d", "1/3", "2/3", 0.7523], ["C", "1a", 0, 0, 0], ["N", "1b", 0, 0, 0.5]], "relaxed_in": "r²SCAN", "starting_structure": "a calculated one, made by putting other elements into a structure from the Materials Project or the Crystallography Open Database and relaxing it with the learned potential PET-OMat"}, "values": {"log_moment_slope_with_log_volume": 1.32, "hydrostatic_bulk_modulus_GPa": 144}, "ground_state": {"method": "r²SCAN", "program": "dft", "energy_above_hull_meV_per_atom": 23, "magnetic_order": "antiferromagnetic"}, "notes_on_the_results": {"notes": ["With 2% less and more volume (steps of 0.02 in ln V), and the shape and atoms relaxed, in the same magnetic order, the pressure changes by +3.02 and −2.74 GPa, which is a bulk modulus of 144 GPa. Each 1% of volume changes a by 0.35% and c by 0.30%.", "The integral of the spin density's size, which is 1.31 μB per atom, changes by −2.67% when squeezed and by +2.62% when stretched, so d ln m/d ln V is 1.32.", "The remaining notes are on the crystal's structure and ground state.", "In its magnetic order, a distortion strains the crystal by up to 2.1% and shifts atoms by up to 0.05 Å, which is averaged out in the structure that is given."]}, "run_times": {"this_property": ["r²SCAN relaxation in a fixed cell, 7 runs (16 atoms, 440 k-points, spin-polarised): from 28 s (1 step) to 3.1 min (5 steps) on 16 vCPUs, summing to 9.8 min."]}}